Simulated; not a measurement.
{"material": "amorphous LaTaO₄ on Si", "family": "amorphous insulators on silicon, germanium and other cubic channels", "design": {"channel": "Si", "host": "La", "guest": "Ta", "share": 0.5, "nitrogen": 0}, "what": "one periodic stack of amorphous LaTaO₄ and Si(001), with two interfaces", "formula": "La17Ta17O84Si88", "method": "A stack is periodic, with two abrupt interfaces on Si(001), and has no native oxide, interlayer, hydrogen or fixed charge. The insulator has just enough extra anions to take the electrons of the faces' cut bonds. The insulator was melted and quenched between the faces by the learned potential PET-MAD, with every mass set to 25 u, under restraints that keep the channel whole, its back bonds free of anions, the anions apart and the film unpolarised. Then r²SCAN relaxed it for up to about eight steps at one k-point, with the channel's inner planes held, and lined up the two sides by the potentials at their atoms. The insulator's edges are medians over 6 cells of the glass alone, which PET-MAD quenched and r²SCAN relaxed. They are from PBE0 with 1/ε∞ of exact exchange, in one snapshot of PET-MAD's zero-point and 300 K vibrations. The channel's edges are HSE06's at r²SCAN's lattice, with the valence edge raised as spin–orbit coupling raises r²SCAN's. The code is our DFT code, but for the channel's lattice and spin–orbit shift and the glass's ε∞, which are VASP's.", "check_against_measurements": {"summary": "This method failed its check, against internal photoemission from one group on 12 channels and photoemission from seven groups on silicon. Between channels, a change in the insulator's conduction edge over the channel's valence edge was 0.68 eV off (root mean square), where 0.5 was allowed and predicting no change gives 0.70. A change of insulator was 0.69 eV off for electrons, against 0.64, and 0.87 for holes, against 0.92. Without silica, both were about twice as far off as predicting no change. Against internal photoemission, the conduction edges of insulators other than silica lay 0.5 eV too low on silicon, on average, and 0.5 eV too high on germanium. Barriers for holes were 0.7 eV too high on average, and Al₂O₃'s and HfO₂'s on silicon 0.9 to 2.3 eV too high. Nine of the alloy channels weren't compared, SiGe among them. The channel's gap, which the barrier for electrons subtracts, is unchecked, as are the density, the permittivity and the bonds.", "properties": {}}, "caveats": ["The potential feels no long-range field, and it sets where the ions near the interface end up, and so the interface's dipole. Melting eight pairs again in r²SCAN moved their mean barriers by up to 0.7 eV, and the standard errors leave that out.", "A stack has a gap if r²SCAN gives it over 0.3 eV at its one k-point. The others are averaged in, and the mean is unsound if they are the majority.", "By our own rule, a cell is partly crystallised if its cations' strongest Bragg peak is over half a perfect crystal's. Glassy ones have 0.15 to 0.4 of it, and some lie between.", "The hybrid's gaps of these glasses can miss those of real films by about 2 eV either way. Silica's is 9.9 eV against a measured 8.9 (Afanas'ev and Stesmans, 2000)."], "against_photoemission": "This very pair wasn't compared. In the check's AlLaO₃ on Si, the insulator's conduction edge over the channel's valence edge is within 0.1 eV of one group's measured value, and the barrier for holes is 0.36 eV above what follows from that group's gap of the insulator. In the check's LaLuO₃ on Si, the insulator's conduction edge over the channel's valence edge is 0.12 eV below one group's measured value, and the barrier for holes is 0.21 eV above what follows from that group's gap of the insulator. In the check's LaScO₃ on Si, the insulator's conduction edge over the channel's valence edge is 0.18 eV below one group's measured value, and the barrier for holes is within 0.1 eV of what follows from that group's gap of the insulator. In the check's Ta₂O₅ on Si, the barrier for holes is 0.53 eV above one group's measured value. This design may miss by another amount.", "this_stack": {"electron_barrier_ev": 1.79, "hole_barrier_ev": 2.891, "r2scan_gap_at_one_k_point_ev": 1.274}, "mean_of_all_stacks": {"electron_barrier_ev": 1.59, "hole_barrier_ev": 3.091, "percent_with_a_gap": 90.0}, "partly_crystallised": false, "strongest_bragg_peak_of_the_cations": 0.27, "mean_atom_of_the_channel_faces": {"bonds_to_insulator_anions": 2.0, "bonds_to_insulator_cations": 0.0, "bonds_along_the_face": 0.0, "share_with_under_four_bonds": 0.0}, "largest_force_left_ev_angstrom": 0.194, "quench_ps": 13.8, "structure_from_learned_potential": {"lattice_angstrom": [[10.88, 0.0, 0.0], [0.0, 10.88, 0.0], [0.0, 0.0, 30.601]], "sites_fractional": [["Si", 0.0196, 0.0167, 0.4367], ["Si", 0.2206, 0.229, 0.4396], ["Si", 0.0322, 0.5032, 0.4493], ["Si", 0.2213, 0.7324, 0.4426], ["Si", 0.5266, 0.0154, 0.4464], ["Si", 0.7199, 0.2417, 0.4516], ["Si", 0.5047, 0.5491, 0.4514], ["Si", 0.7367, 0.7403, 0.4458], ["Si", 0.1227, 0.3743, 0.3964], ["Si", 0.3794, 0.1234, 0.4026], ["Si", 0.1227, 0.8718, 0.3955], ["Si", 0.3723, 0.6348, 0.3993], ["Si", 0.6122, 0.3853, 0.4077], ["Si", 0.8672, 0.1364, 0.4032], ["Si", 0.6329, 0.8804, 0.3995], ["Si", 0.8796, 0.6176, 0.4066], ["Si", 0.9939, 0.2503, 0.355], ["Si", 0.255, 0.0001, 0.3556], ["Si", 0.9936, 0.7435, 0.356], ["Si", 0.2535, 0.5014, 0.3552], ["Si", 0.4998, 0.2551, 0.3583], ["Si", 0.7553, 0.0053, 0.3557], ["Si", 0.5022, 0.7557, 0.3555], ["Si", 0.7482, 0.4983, 0.3598], ["Si", 0.125, 0.125, 0.3111], ["Si", 0.375, 0.375, 0.3111], ["Si", 0.125, 0.625, 0.3111], ["Si", 0.375, 0.875, 0.3111], ["Si", 0.625, 0.125, 0.3111], ["Si", 0.875, 0.375, 0.3111], ["Si", 0.625, 0.625, 0.3111], ["Si", 0.875, 0.875, 0.3111], ["Si", 0.0, 0.0, 0.2666], ["Si", 0.25, 0.25, 0.2666], ["Si", 0.0, 0.5, 0.2666], ["Si", 0.25, 0.75, 0.2666], ["Si", 0.5, 0.0, 0.2666], ["Si", 0.75, 0.25, 0.2666], ["Si", 0.5, 0.5, 0.2666], ["Si", 0.75, 0.75, 0.2666], ["Si", 0.125, 0.375, 0.2222], ["Si", 0.375, 0.125, 0.2222], ["Si", 0.125, 0.875, 0.2222], ["Si", 0.375, 0.625, 0.2222], ["Si", 0.625, 0.375, 0.2222], ["Si", 0.875, 0.125, 0.2222], ["Si", 0.625, 0.875, 0.2222], ["Si", 0.875, 0.625, 0.2222], ["Si", 0.0, 0.25, 0.1778], ["Si", 0.25, 0.0, 0.1778], ["Si", 0.0, 0.75, 0.1778], ["Si", 0.25, 0.5, 0.1778], ["Si", 0.5, 0.25, 0.1778], ["Si", 0.75, 0.0, 0.1778], ["Si", 0.5, 0.75, 0.1778], ["Si", 0.75, 0.5, 0.1778], ["Si", 0.125, 0.125, 0.1333], ["Si", 0.375, 0.375, 0.1333], ["Si", 0.125, 0.625, 0.1333], ["Si", 0.375, 0.875, 0.1333], ["Si", 0.625, 0.125, 0.1333], ["Si", 0.875, 0.375, 0.1333], ["Si", 0.625, 0.625, 0.1333], ["Si", 0.875, 0.875, 0.1333], ["Si", 0.0015, 0.003, 0.0876], ["Si", 0.2465, 0.2506, 0.0875], ["Si", 0.0008, 0.5028, 0.088], ["Si", 0.2486, 0.7521, 0.088], ["Si", 0.5042, 0.0011, 0.0869], ["Si", 0.743, 0.2545, 0.0884], ["Si", 0.4959, 0.5069, 0.089], ["Si", 0.7467, 0.7538, 0.0876], ["Si", 0.1253, 0.3803, 0.0418], ["Si", 0.3801, 0.1318, 0.0433], ["Si", 0.1346, 0.8833, 0.0418], ["Si", 0.3721, 0.6284, 0.0428], ["Si", 0.6188, 0.3862, 0.0439], ["Si", 0.8704, 0.1305, 0.0449], ["Si", 0.6267, 0.8757, 0.039], ["Si", 0.8786, 0.6347, 0.0441], ["Si", 0.9737, 0.2751, 0.0012], ["Si", 0.2916, 0.9836, 0.9971], ["Si", 0.9849, 0.7793, 0.9998], ["Si", 0.2587, 0.4969, 0.9958], ["Si", 0.4662, 0.2922, 0.0002], ["Si", 0.7739, 0.9898, 0.997], ["Si", 0.4846, 0.7593, 0.9954], ["Si", 0.7655, 0.4951, 0.0023], ["O", 0.3583, 0.5358, 0.703], ["La", 0.5424, 0.763, 0.5341], ["Ta", 0.9761, 0.4745, 0.6871], ["La", 0.8658, 0.3797, 0.9086], ["O", 0.7445, 0.8311, 0.7191], ["O", 0.8163, 0.2229, 0.6873], ["O", 0.4306, 0.0809, 0.5654], ["O", 0.5675, 0.3444, 0.7192], ["O", 0.0478, 0.8902, 0.5602], ["O", 0.2529, 0.0411, 0.9508], ["Ta", 0.1228, 0.3136, 0.5364], ["Ta", 0.1202, 0.6691, 0.9029], ["Ta", 0.901, 0.7656, 0.7262], ["O", 0.2205, 0.3132, 0.8841], ["O", 0.223, 0.4134, 0.5663], ["O", 0.8904, 0.8945, 0.9887], ["O", 0.7855, 0.2125, 0.7821], ["O", 0.0401, 0.3039, 0.6744], ["O", 0.2875, 0.9582, 0.734], ["La", 0.6483, 0.7559, 0.7938], ["O", 0.467, 0.827, 0.6561], ["O", 0.0106, 0.4338, 0.4966], ["O", 0.0985, 0.0945, 0.854], ["O", 0.7613, 0.5497, 0.8633], ["O", 0.1668, 0.4267, 0.8076], ["La", 0.6078, 0.314, 0.7967], ["O", 0.8059, 0.043, 0.5406], ["O", 0.4253, 0.4474, 0.7796], ["O", 0.3628, 0.8397, 0.5706], ["O", 0.1331, 0.6147, 0.4602], ["O", 0.7553, 0.2975, 0.4988], ["La", 0.8059, 0.4447, 0.5568], ["O", 0.2651, 0.7877, 0.4889], ["O", 0.3632, 0.3912, 0.9825], ["O", 0.7222, 0.779, 0.9051], ["O", 0.0441, 0.8572, 0.7332], ["O", 0.2861, 0.652, 0.8832], ["O", 0.5931, 0.3917, 0.5661], ["La", 0.238, 0.3919, 0.7375], ["O", 0.2375, 0.3026, 0.485], ["O", 0.8763, 0.7563, 0.7892], ["O", 0.2866, 0.0157, 0.6336], ["O", 0.9793, 0.3179, 0.5759], ["O", 0.3692, 0.9654, 0.8219], ["O", 0.6824, 0.9359, 0.832], ["O", 0.0278, 0.7474, 0.9505], ["La", 0.6821, 0.7707, 0.6436], ["La", 0.1328, 0.0402, 0.6819], ["O", 0.5343, 0.0888, 0.6517], ["O", 0.5256, 0.2352, 0.9557], ["La", 0.2524, 0.6156, 0.544], ["O", 0.4806, 0.9411, 0.4888], ["O", 0.3846, 0.8695, 0.9804], ["O", 0.141, 0.8259, 0.6466], ["O", 0.5416, 0.4611, 0.8955], ["O", 0.7699, 0.8001, 0.4945], ["O", 0.8678, 0.3843, 0.9905], ["Ta", 0.8838, 0.9022, 0.5317], ["O", 0.9666, 0.3232, 0.844], ["Ta", 0.9018, 0.2271, 0.7403], ["O", 0.657, 0.5324, 0.7709], ["Ta", 0.1293, 0.2623, 0.8387], ["Ta", 0.0141, 0.7764, 0.6098], ["O", 0.4711, 0.3419, 0.641], ["Ta", 0.6303, 0.6068, 0.9004], ["O", 0.0698, 0.6984, 0.8406], ["O", 0.8439, 0.8022, 0.5822], ["O", 0.8793, 0.4598, 0.6375], ["O", 0.9777, 0.3852, 0.7478], ["O", 0.1497, 0.154, 0.5506], ["O", 0.4619, 0.2401, 0.8518], ["Ta", 0.5549, 0.1844, 0.898], ["La", 0.0439, 0.8998, 0.818], ["O", 0.1207, 0.5544, 0.6844], ["Ta", 0.9115, 0.2395, 0.6304], ["La", 0.6223, 0.1615, 0.554], ["Ta", 0.4812, 0.2229, 0.6856], ["O", 0.9035, 0.9499, 0.8764], ["O", 0.6198, 0.1281, 0.4646], ["La", 0.3566, 0.4684, 0.8563], ["O", 0.657, 0.6124, 0.5874], ["O", 0.898, 0.5885, 0.7283], ["La", 0.9517, 0.5417, 0.8144], ["O", 0.406, 0.5894, 0.5957], ["O", 0.9981, 0.2277, 0.9516], ["O", 0.9758, 0.94, 0.4792], ["O", 0.5927, 0.5598, 0.6695], ["O", 0.0613, 0.6352, 0.5834], ["O", 0.2429, 0.1978, 0.7892], ["O", 0.7296, 0.5375, 0.953], ["Ta", 0.3527, 0.0666, 0.7746], ["O", 0.5307, 0.6907, 0.8574], ["O", 0.551, 0.0126, 0.8987], ["Ta", 0.735, 0.9382, 0.8892], ["Ta", 0.523, 0.5343, 0.73], ["O", 0.1636, 0.855, 0.8912], ["La", 0.0546, 0.0221, 0.927], ["Ta", 0.5349, 0.4926, 0.6119], ["O", 0.3156, 0.2107, 0.7001], ["Ta", 0.4378, 0.9612, 0.614], ["O", 0.9074, 0.743, 0.6605], ["O", 0.7484, 0.0361, 0.9472], ["O", 0.4944, 0.7038, 0.7416], ["O", 0.0137, 0.5328, 0.8937], ["O", 0.9693, 0.0829, 0.631], ["O", 0.7616, 0.2531, 0.6009], ["La", 0.2608, 0.9881, 0.5274], ["O", 0.1296, 0.1111, 0.4539], ["O", 0.1974, 0.567, 0.9553], ["O", 0.4354, 0.5606, 0.4979], ["O", 0.015, 0.1053, 0.7485], ["La", 0.3079, 0.7431, 0.6928], ["O", 0.6026, 0.9015, 0.5871], ["O", 0.6239, 0.6455, 0.4611], ["La", 0.3817, 0.85, 0.8907], ["O", 0.522, 0.7, 0.9485], ["O", 0.4993, 0.1347, 0.7528], ["O", 0.7057, 0.2328, 0.8786]]}, "structure_after_r2scan": {"lattice_angstrom": [[10.88, 0.0, 0.0], [0.0, 10.88, 0.0], [0.0, 0.0, 30.601]], "sites_fractional": [["Si", 0.0239, 0.0145, 0.4387], ["Si", 0.2249, 0.2271, 0.4385], ["Si", 0.0368, 0.4997, 0.4491], ["Si", 0.2234, 0.7306, 0.4438], ["Si", 0.5286, 0.01, 0.4465], ["Si", 0.7238, 0.2344, 0.4509], ["Si", 0.5116, 0.544, 0.4503], ["Si", 0.7437, 0.7351, 0.4429], ["Si", 0.1256, 0.372, 0.3958], ["Si", 0.3822, 0.1195, 0.4027], ["Si", 0.1241, 0.8701, 0.3966], ["Si", 0.3742, 0.6326, 0.4004], ["Si", 0.6159, 0.3799, 0.4077], ["Si", 0.8699, 0.1308, 0.4038], ["Si", 0.6345, 0.8768, 0.3991], ["Si", 0.885, 0.6128, 0.4054], ["Si", 0.9939, 0.2486, 0.3551], ["Si", 0.2546, 0.999, 0.3557], ["Si", 0.9956, 0.7437, 0.3557], ["Si", 0.2541, 0.5021, 0.3551], ["Si", 0.5004, 0.253, 0.3579], ["Si", 0.7554, 0.0042, 0.3554], ["Si", 0.5014, 0.754, 0.3555], ["Si", 0.7486, 0.4965, 0.3593], ["Si", 0.125, 0.125, 0.3111], ["Si", 0.375, 0.375, 0.3111], ["Si", 0.125, 0.625, 0.3111], ["Si", 0.375, 0.875, 0.3111], ["Si", 0.625, 0.125, 0.3111], ["Si", 0.875, 0.375, 0.3111], ["Si", 0.625, 0.625, 0.3111], ["Si", 0.875, 0.875, 0.3111], ["Si", 0.0, 0.0, 0.2666], ["Si", 0.25, 0.25, 0.2666], ["Si", 0.0, 0.5, 0.2666], ["Si", 0.25, 0.75, 0.2666], ["Si", 0.5, 0.0, 0.2666], ["Si", 0.75, 0.25, 0.2666], ["Si", 0.5, 0.5, 0.2666], ["Si", 0.75, 0.75, 0.2666], ["Si", 0.125, 0.375, 0.2222], ["Si", 0.375, 0.125, 0.2222], ["Si", 0.125, 0.875, 0.2222], ["Si", 0.375, 0.625, 0.2222], ["Si", 0.625, 0.375, 0.2222], ["Si", 0.875, 0.125, 0.2222], ["Si", 0.625, 0.875, 0.2222], ["Si", 0.875, 0.625, 0.2222], ["Si", 0.0, 0.25, 0.1778], ["Si", 0.25, 0.0, 0.1778], ["Si", 0.0, 0.75, 0.1778], ["Si", 0.25, 0.5, 0.1778], ["Si", 0.5, 0.25, 0.1778], ["Si", 0.75, 0.0, 0.1778], ["Si", 0.5, 0.75, 0.1778], ["Si", 0.75, 0.5, 0.1778], ["Si", 0.125, 0.125, 0.1333], ["Si", 0.375, 0.375, 0.1333], ["Si", 0.125, 0.625, 0.1333], ["Si", 0.375, 0.875, 0.1333], ["Si", 0.625, 0.125, 0.1333], ["Si", 0.875, 0.375, 0.1333], ["Si", 0.625, 0.625, 0.1333], ["Si", 0.875, 0.875, 0.1333], ["Si", 0.0027, 0.9996, 0.0879], ["Si", 0.2473, 0.2487, 0.088], ["Si", 0.0015, 0.5, 0.0881], ["Si", 0.2501, 0.7493, 0.0886], ["Si", 0.5056, 0.9983, 0.087], ["Si", 0.7448, 0.2513, 0.0889], ["Si", 0.4972, 0.504, 0.0894], ["Si", 0.7478, 0.7514, 0.088], ["Si", 0.124, 0.3747, 0.0421], ["Si", 0.3777, 0.1254, 0.0441], ["Si", 0.1324, 0.8754, 0.0424], ["Si", 0.3703, 0.6221, 0.0437], ["Si", 0.6176, 0.3789, 0.0448], ["Si", 0.869, 0.1235, 0.0455], ["Si", 0.6263, 0.8696, 0.0389], ["Si", 0.8755, 0.6283, 0.0443], ["Si", 0.9727, 0.2667, 0.0023], ["Si", 0.2874, 0.976, 0.9985], ["Si", 0.9842, 0.7692, 0.0003], ["Si", 0.2583, 0.4897, 0.9967], ["Si", 0.4653, 0.2839, 0.0014], ["Si", 0.7755, 0.9809, 0.9975], ["Si", 0.4817, 0.7513, 0.9967], ["Si", 0.7639, 0.4851, 0.0033], ["O", 0.3734, 0.4607, 0.699], ["La", 0.5597, 0.7564, 0.531], ["Ta", 0.9683, 0.4802, 0.6849], ["La", 0.8654, 0.3675, 0.9089], ["O", 0.7198, 0.7987, 0.7191], ["O", 0.8345, 0.1548, 0.6804], ["O", 0.453, 0.0491, 0.5704], ["O", 0.5949, 0.3067, 0.721], ["O", 0.0613, 0.8753, 0.5638], ["O", 0.2459, 0.0339, 0.9527], ["Ta", 0.1291, 0.3069, 0.5342], ["Ta", 0.1167, 0.6537, 0.9024], ["Ta", 0.8872, 0.7773, 0.7279], ["O", 0.201, 0.3037, 0.8815], ["O", 0.2299, 0.4038, 0.5641], ["O", 0.8952, 0.8891, 0.989], ["O", 0.7991, 0.1629, 0.7759], ["O", 0.0153, 0.3066, 0.6686], ["O", 0.2705, 0.9501, 0.749], ["La", 0.6304, 0.7348, 0.791], ["O", 0.482, 0.7872, 0.6573], ["O", 0.0128, 0.4291, 0.4963], ["O", 0.083, 0.0825, 0.8522], ["O", 0.7523, 0.5293, 0.8644], ["O", 0.149, 0.408, 0.8014], ["La", 0.6294, 0.2736, 0.7986], ["O", 0.8126, 0.0153, 0.547], ["O", 0.4379, 0.4071, 0.7808], ["O", 0.3803, 0.802, 0.5723], ["O", 0.1358, 0.6116, 0.4614], ["O", 0.7636, 0.2863, 0.4983], ["La", 0.8079, 0.4278, 0.5583], ["O", 0.2661, 0.7844, 0.4906], ["O", 0.3632, 0.3837, 0.9842], ["O", 0.717, 0.7586, 0.9097], ["O", 0.9996, 0.9032, 0.7388], ["O", 0.2787, 0.6262, 0.8804], ["O", 0.596, 0.3629, 0.5659], ["La", 0.2256, 0.3488, 0.7337], ["O", 0.2438, 0.3055, 0.4829], ["O", 0.86, 0.7487, 0.7901], ["O", 0.2989, 0.976, 0.6314], ["O", 0.9892, 0.3078, 0.5765], ["O", 0.3837, 0.9464, 0.8302], ["O", 0.674, 0.9066, 0.8343], ["O", 0.0229, 0.729, 0.9515], ["La", 0.6976, 0.7224, 0.6414], ["La", 0.1567, 0.0078, 0.6864], ["O", 0.5444, 0.0451, 0.6601], ["O", 0.5256, 0.2248, 0.9574], ["La", 0.2688, 0.6056, 0.5438], ["O", 0.4844, 0.9377, 0.4897], ["O", 0.3822, 0.8627, 0.9823], ["O", 0.1484, 0.799, 0.656], ["O", 0.5296, 0.4445, 0.8975], ["O", 0.7827, 0.7921, 0.4917], ["O", 0.8684, 0.377, 0.9917], ["Ta", 0.8966, 0.8817, 0.5326], ["O", 0.9497, 0.314, 0.8408], ["Ta", 0.9027, 0.2118, 0.7326], ["O", 0.6663, 0.5096, 0.7712], ["Ta", 0.1137, 0.2504, 0.8355], ["Ta", 0.0287, 0.7657, 0.6129], ["O", 0.4955, 0.2954, 0.641], ["Ta", 0.6237, 0.5873, 0.9011], ["O", 0.0632, 0.6858, 0.8398], ["O", 0.8645, 0.7594, 0.5775], ["O", 0.873, 0.5123, 0.6364], ["O", 0.914, 0.3855, 0.7389], ["O", 0.1637, 0.1483, 0.5483], ["O", 0.4669, 0.2146, 0.8528], ["Ta", 0.5572, 0.1656, 0.9006], ["La", 0.0335, 0.8864, 0.8192], ["O", 0.132, 0.521, 0.686], ["Ta", 0.93, 0.2026, 0.6264], ["La", 0.6292, 0.1474, 0.5538], ["Ta", 0.4958, 0.1882, 0.6896], ["O", 0.8982, 0.9286, 0.8784], ["O", 0.6234, 0.1217, 0.4647], ["La", 0.3531, 0.4419, 0.8539], ["O", 0.6421, 0.5845, 0.5848], ["O", 0.9355, 0.6077, 0.7285], ["La", 0.9396, 0.5337, 0.812], ["O", 0.392, 0.5482, 0.6069], ["O", 0.9949, 0.2167, 0.9528], ["O", 0.9906, 0.9391, 0.4831], ["O", 0.5981, 0.5215, 0.669], ["O", 0.0976, 0.6263, 0.5923], ["O", 0.2568, 0.1892, 0.797], ["O", 0.7226, 0.5207, 0.9538], ["Ta", 0.359, 0.0525, 0.7846], ["O", 0.5262, 0.6721, 0.8579], ["O", 0.5513, 0.9944, 0.9021], ["Ta", 0.7295, 0.9151, 0.8909], ["Ta", 0.5273, 0.4896, 0.733], ["O", 0.1626, 0.8364, 0.8937], ["La", 0.0507, 0.0111, 0.9269], ["Ta", 0.534, 0.4572, 0.6141], ["O", 0.3273, 0.1773, 0.7005], ["Ta", 0.4595, 0.9267, 0.6194], ["O", 0.9089, 0.7693, 0.6624], ["O", 0.7482, 0.0248, 0.9475], ["O", 0.4761, 0.6538, 0.7403], ["O", 0.0075, 0.5196, 0.8932], ["O", 0.0104, 0.0571, 0.6265], ["O", 0.7762, 0.2369, 0.6002], ["La", 0.2715, 0.971, 0.5369], ["O", 0.1302, 0.1143, 0.4538], ["O", 0.1988, 0.5592, 0.9557], ["O", 0.4489, 0.5564, 0.4985], ["O", 0.0617, 0.1611, 0.7434], ["La", 0.3214, 0.6579, 0.6737], ["O", 0.6188, 0.8687, 0.5903], ["O", 0.6324, 0.6394, 0.4592], ["La", 0.3812, 0.8242, 0.8934], ["O", 0.5127, 0.6883, 0.9496], ["O", 0.505, 0.1089, 0.7572], ["O", 0.707, 0.2137, 0.8791]]}, "definitions": "The barrier for holes is the channel's valence edge less the insulator's, and that for electrons is the insulator's conduction edge less the channel's. By our own rule, the glass's valence edge passes over one filled level for every 20 anions, which in oxides usually puts it 0.2 to 0.7 eV under the highest, and with nitrogen can put it further. Its conduction edge passes over up to as many empty levels that are spread over fewer than ten atoms.", "run_times": ["r²SCAN and HSE06 on the channel's crystal in our DFT code (8 atoms): 26 s on 16 vCPUs (Intel Xeon).", "melt, quench and vibrations of the glass with PET-MAD, 6 runs (96 atoms): 707 to 2,110 s each on 4 vCPUs (AMD EPYC, Intel Xeon).", "r²SCAN relaxation of the glass in our DFT code, 6 runs (96 atoms): 249 to 568 s each on 16 vCPUs (AMD EPYC).", "levels of the glass in our DFT code, once with HSE06 and twice with dielectric-dependent PBE0, 6 runs (96 atoms): 239 to 573 s each on 16 vCPUs (AMD EPYC, Intel Xeon).", "melt and quench of the insulator on the channel with PET-MAD, 10 runs (206 atoms): 487 to 2,419 s each on 16 vCPUs (AMD EPYC, Intel Xeon).", "r²SCAN relaxation of the stack in our DFT code, 10 runs (206 atoms): 146 to 783 s each on 16 vCPUs (AMD EPYC, Intel Xeon)."]}